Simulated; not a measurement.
{"formula": "TlHgUCl6", "space_group": "P-31c", "property": "electric field gradients and quadrupole couplings", "method": {"name": "r²SCAN+rVV10", "program": "dft", "known_error": "These runs use the DFT code's usual PAW data, as the ground state did."}, "notes": ["The gradients are for atoms at rest. Vzz is the tensor's principal value of largest size. A coupling is the size of eQVzz/h, for the isotope's tabulated quadrupole moment Q (Stone, IAEA, INDC(NDS)-0833, 2021).", "Spin–orbit coupling is left out, which can move the gradients at and beside Tl, Hg and U. In our tests it moved some heavy elements' by next to nothing, and Bi's in Bi₂Se₃ by over half.", "We haven't compared a gradient at Tl and Hg with measurement, so the known error doesn't cover it.", "The gradients are those of the magnetic state, whose order, uneven filling of the orbitals or slight distortion can give a site a gradient or an asymmetry that the structure's symmetry forbids. Where it makes a site's atoms differ, the largest is given. An NQR line leaves out the hyperfine field of that order, which would split it.", "The remaining notes are on the crystal's structure and ground state.", "A partly filled 5f shell has several states in r²SCAN, and a calculation can end in one that is up to 0.1 eV per atom above the lowest, with another gap and another ranking of the magnetic orders. In our tests against measurement, r²SCAN bound uranium's fluorides and chlorides too strongly, by 0.06 to 0.24 eV per atom, and most at its highest valences.", "The ground state's moments on uranium are the spins alone, without the orbital moments that spin–orbit coupling brings. The real moments on uranium, and their order, may be quite different, or they may vanish.", "r²SCAN puts the filled 5f levels of uranium too high and the empty ones too low, so the real gap may be much wider than r²SCAN's, as it was by 1.5 to 2 eV in our tests of three dioxides.", "With spin–orbit coupling a gap in r²SCAN+rVV10 is usually too narrow, so it needn't be nearer the real one than the gap without.", "r²SCAN+rVV10 can choose the wrong magnetic order, or give one to a crystal that really has none."], "caution": "The crystal's structure or ground state is in some doubt; see the notes after the results.", "structure": {"cell": {"a": 7.901, "c": 11.397}, "sites": [["Tl", "2c", "1/3", "2/3", 0.25], ["Hg", "2b", 0, 0, 0], ["U", "2d", "2/3", "1/3", 0.25], ["Cl", "12i", 0.0646, 0.4066, 0.6236]], "relaxed_in": "r²SCAN+rVV10", "starting_structure": "a calculated one from the Alexandria database"}, "values": {"sites": {"Tl": {"Vzz_1e21_V_per_m2": 5.06, "asymmetry": 0.0}, "Hg": {"Vzz_1e21_V_per_m2": 2.48, "asymmetry": 0.01, "Vzz_axis": "along c", "isotope": "201Hg", "quadrupole_coupling_size_MHz": 23.2, "highest_NQR_line_MHz": 11.6}, "U": {"Vzz_1e21_V_per_m2": null}, "Cl": {"Vzz_1e21_V_per_m2": 4.23, "asymmetry": 0.68, "isotope": "35Cl", "quadrupole_coupling_size_MHz": 8.35, "highest_NQR_line_MHz": 4.48}}}, "ground_state": {"method": "r²SCAN+rVV10", "program": "dft", "energy_above_hull_meV_per_atom": 122, "magnetic_order": "antiferromagnetic"}, "notes_on_the_results": {"notes": ["In 10²¹ V/m², Vzz comes out as +8.32 (asymmetry 0.00) at U. That isn't given as a value, since the f shell may be partly filled, and this calculation can't be relied on for which of its orbitals are filled.", "The remaining notes are on the crystal's structure and ground state.", "The crystal's relaxation moved far from the starting structure.", "The crystal's strongest bonds, judged by their lengths, formed layers before its relaxation, and now form a three-dimensional network.", "The spins lie 7.3 Å or more apart and hardly couple, so they would be paramagnetic at all but the lowest temperatures.", "The ground state's band edges weren't searched for again with spin–orbit coupling, so its gap with that may be too wide."]}, "run_times": {"this_property": ["r²SCAN+rVV10 single point with electric field gradients (36 atoms, 48 k-points, spin-polarised): 6.2 min on 16 vCPUs (Intel Xeon)."]}}